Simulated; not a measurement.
{"subject": "A step of wet etching: the Si–O bond of Si(OH)₃–OB(OH)₃⁻, attacked in water by OH⁻, with 3 further water molecules", "context": "The cluster is a free molecule that stands for one site of borosilicate glass, with no lattice to hold it. The etchant is met in TMAH, KOH and ammonia baths. Clusters and etchants are crossed systematically, so this needn't be a workable etch, and one step's rate isn't a film's etch rate.", "cluster_smiles": "O[B-](O)(O)[O:2][Si:1](O)(O)O", "etchant_smiles": "[OH-:3]", "numbered_atoms": "1 is the centre, 2 leaves it, and 3 or an atom like it attacks. Protons on N, O, S and halogens are free to move, so the names are of the starting forms.", "total_charge": -2, "method": {"search": "A learned potential (OrbMol-v2), with a correction for the solvent that we fitted to DFT, searched at random for the complexes, intermediates and saddles, with protons passing directly or by way of the other molecules. It kept only paths on which the named etchant breaks the named bond, though a water may bind the centre too, and which leave the cluster's other bonds whole. So an attack by another of the molecules, on another bond or on a capping group may be faster. Most of that search ran on a quicker network that we taught to copy the potential, which then refined the lowest. All structures are closed shells, so no path by way of radicals, or of the solid's own electrons and holes, was searched.", "structures_and_vibrations": "B3LYP-D4 in PySCF, in a C-PCM continuum of water with SMD's radii (but at least 2 Å for metals), then converged the lowest candidates, followed each saddle downhill to both its ends by relaxations in short steps, and gave the vibrations, by differences of its forces. Its basis is def2-SVP on H to F, and def2-TZVP on heavier atoms without the main groups' f functions, with diffuse functions on N, chalcogens and halogens. Every structure, vibration and energy here is from DFT or beyond. ", "energies": "Final energies are single points by PySCF, in the def2-TZVPD basis with density fitting, in SMD's continuum of water at 25 °C, with SMD18's radii for Br and I and at least 2 Å for each metal. Elements past Kr have def2's scalar-relativistic core potentials, and there is no other relativity, no spin–orbit coupling and no counterpoise correction. The second continuum is C-PCM, with 1.2 times the van der Waals radii (1.32 Å for H, and at least 2.4 Å for metals) and no surface tensions. The values in a vacuum are on the same structures. There most ions with two or more negative charges don't bind their last electrons, which only the basis holds in. CCSD(T) is a composite estimate of its basis limit in a vacuum, with ωB97M-V's solvation energy added: Hartree–Fock in quadruple zeta, MP2's correlation extrapolated from triple and quadruple zeta (both by PySCF), and Psi4's DLPNO-CCSD(T) less its local MP2 in triple zeta, with its normal cut-offs, but for a tight one on pairs and looser ones on triples. The bases are jun-cc-pV(n+d)Z for H, B to F and Al to Cl, cc-pwCVnZ for the d block, and aug-cc-pwCVnZ less its highest diffuse shell for the heavier p block, with core potentials from Cu on. The d block's outer cores and the heavier p block's d shells are correlated, and other cores are frozen. On 14 small reactions of ours, the local approximation was 0.014 eV (0.6% of their mean size) from canonical CCSD(T) on average, and at most 0.04 eV (3%), and bound every complex a little too weakly.", "charges_and_bond_orders": "Charges, Wiberg's bond orders (both in intrinsic atomic orbitals) and frontier levels are ωB97M-V's in SMD. Atoms are numbered by their lines in that point's own structure, and angles are in degrees.", "free_energies": "A free energy adds to each method's energy the zero-point and thermal terms of a rigid rotor and harmonic oscillator, with Grimme's free-rotor entropy for soft modes, at 1 mol/L. Each state is the lowest arrangement that was found for it, with no symmetry number or entropy of conformers, so values are for one bond. Changes of conformer and of hydrogen bonds, the moves of protons away from an intermediate's centre or within the reactants' and products' complexes, and a metal's uptake of water are all taken to be fast.", "barriers_and_rates": "The barrier is the largest rise in free energy along the path, from the separate reactants, their complex, or any intermediate that is reached before that rise's top. B3LYP-D4, with estimated thermal terms, judges which minima off the path are so reached. But where such a minimum seemed deep enough to raise the barrier, and its way in lay within about 30 kJ/mol of that top, ωB97M-V at 25 °C settles it for all methods. Every method's barrier is along the path that is lowest by ωB97M-V, which needn't be its own lowest. Rates are Eyring's, with no tunnelling or recrossing. The continuum is that of pure water at 25 °C at every temperature, which is a rough stand-in for a hot or concentrated bath, and its own entropy is counted in the energy. Bringing molecules together costs a gas's entropy here, so a barrier from the separate reactants probably grows too fast with temperature, by roughly 15 kJ/mol in 100 K, and these rates give no reliable activation energy."}, "known_errors": "These calculations missed their check against measurements, in every method. On 31 measured rates of molecules in water, ωB97M-V's barriers are 13 kJ/mol (17%) off on average, which is over a hundredfold in rate. It orders 49 of 53 clearly different pairs of molecules' rates rightly, but its differences are about as far off as the measured ones are large. Against 19 etch rates of Si, Ge and their compounds, each taken as one site's barrier, it's 27 kJ/mol (30%) off, and orders only 16 of 21 clear pairs rightly, so it doesn't predict selectivities. Its 22 activation energies are 30 kJ/mol (51%) too low on average. No molecule tested an oxidation, fluoride's attack on Si, or any bond of Si or Ge but Si–O, and nothing tested HfO₂, ZrO₂, a low-k film or any III–V compound but AlN. For Si–O bonds, ωB97M-V's barriers are 13 kJ/mol (19%) too high on average for four methylsiloxanes with H₃O⁺ and OH⁻, but 30 (30%) too low against six etch rates of silica. Water's own path also runs in such a bath, so a barrier above water's doesn't mean that this etchant slows the step. In our own tests, three new searches in place of the one, with an earlier and less thorough way of following them up, moved 102 barriers by 4 kJ/mol (6%) on average, 13 of them by over 10, and by at most 26. Converging and vibrating the structures again in a triple-zeta basis on every atom moved 21 smaller cases' barriers by 1.2 kJ/mol (1.4%) on average, and by at most 4. The forces leave out the grid's response. Adding it, on a finer grid, moved 34 structures' free energies by 0.3 kJ/mol on average (0.4% of a typical barrier), and by at most 3.", "separate_reactants": {"about": "The zero of every level is the cluster alone at 1 mol/L, and the etchant together with its waters at 1 mol/L, each in the continuum.", "cluster": {"centre": "Si6", "centre's_charge": 1.94, "centre's_neighbours": [{"atoms": "Si6–O5", "group": "O(B), which leaves", "length_ang": 1.614, "bond_order": 0.78, "charge": -0.95, "hydrogen_bonds_accepted": 0}, {"atoms": "Si6–O7", "group": "OH", "length_ang": 1.648, "bond_order": 0.73, "charge": -0.95, "hydrogen_bonds_accepted": 0, "angle_from_the_leaving_atom": 108}, {"atoms": "Si6–O8", "group": "OH", "length_ang": 1.643, "bond_order": 0.74, "charge": -0.92, "hydrogen_bonds_accepted": 0, "angle_from_the_leaving_atom": 112}, {"atoms": "Si6–O9", "group": "OH", "length_ang": 1.647, "bond_order": 0.72, "charge": -0.92, "hydrogen_bonds_accepted": 0, "angle_from_the_leaving_atom": 114}], "highest_filled_eV": -10.25, "lowest_empty_eV": 0.654}, "etchant_with_its_waters": {"molecules": "OH⁻ + 3 H₂O", "highest_filled_eV": -9.85}}, "mechanism": "associative: the centre takes a new group, and the bond breaks afterwards", "lowest_path_found": [{"point": "the reactants' complex", "molecules": "BSiH₅O₇²⁻ + 4 H₂O", "free_energy_at_25_C_kJ_per_mol": {"ωB97M-V": -2.6, "PBE0-D3(BJ)": -3.5, "r²SCAN-D4": -8.7, "LC-ωPBE-D3(BJ)": 2.1, "ωB97M-V in C-PCM": -3.0}, "energy_without_thermal_terms_by_ωB97M-V_kJ_per_mol": -75.4, "centre": "Si6", "centre's_charge": 1.87, "centre's_neighbours": [{"atoms": "Si6–O5", "group": "O(B), which leaves", "length_ang": 1.627, "bond_order": 0.74, "charge": -0.93, "hydrogen_bonds_accepted": 0}, {"atoms": "Si6–O7", "group": "O", "length_ang": 1.602, "bond_order": 0.89, "charge": -1.05, "hydrogen_bonds_accepted": 3, "angle_from_the_leaving_atom": 114}, {"atoms": "Si6–O8", "group": "OH", "length_ang": 1.671, "bond_order": 0.69, "charge": -0.93, "hydrogen_bonds_accepted": 0, "angle_from_the_leaving_atom": 108}, {"atoms": "Si6–O9", "group": "OH", "length_ang": 1.659, "bond_order": 0.71, "charge": -0.96, "hydrogen_bonds_accepted": 0, "angle_from_the_leaving_atom": 109}]}, {"point": "saddle 1", "what": "Between the two ends of its descents, Si6–O13 forms.", "unstable_mode_per_cm": "230i", "that_mode_mostly_changes": ["Si6–O13"], "free_energy_at_25_C_kJ_per_mol": {"ωB97M-V": 57.3, "PBE0-D3(BJ)": 65.8, "r²SCAN-D4": 55.2, "LC-ωPBE-D3(BJ)": 69.6, "ωB97M-V in C-PCM": 55.4}, "energy_without_thermal_terms_by_ωB97M-V_kJ_per_mol": -28.5, "centre": "Si6", "centre's_charge": 1.88, "centre's_neighbours": [{"atoms": "Si6–O5", "group": "O(B), which leaves", "length_ang": 1.619, "bond_order": 0.74, "charge": -0.93, "hydrogen_bonds_accepted": 0}, {"atoms": "Si6–O7", "group": "OH", "length_ang": 1.703, "bond_order": 0.63, "charge": -0.93, "hydrogen_bonds_accepted": 1, "angle_from_the_leaving_atom": 100}, {"atoms": "Si6–O8", "group": "OH", "length_ang": 1.665, "bond_order": 0.71, "charge": -0.93, "hydrogen_bonds_accepted": 0, "angle_from_the_leaving_atom": 116}, {"atoms": "Si6–O9", "group": "OH", "length_ang": 1.668, "bond_order": 0.71, "charge": -0.93, "hydrogen_bonds_accepted": 0, "angle_from_the_leaving_atom": 121}, {"atoms": "Si6–O13", "group": "OH", "length_ang": 2.316, "bond_order": 0.24, "charge": -0.92, "hydrogen_bonds_accepted": 2, "angle_from_the_leaving_atom": 83}]}, {"point": "intermediate 1", "what": "an adduct", "molecules": "BSiH₇O₈²⁻ + 3 H₂O", "free_energy_at_25_C_kJ_per_mol": {"ωB97M-V": 35.3, "PBE0-D3(BJ)": 46.2, "r²SCAN-D4": 36.2, "LC-ωPBE-D3(BJ)": 43.3, "ωB97M-V in C-PCM": 37.8}, "energy_without_thermal_terms_by_ωB97M-V_kJ_per_mol": -51.1, "centre": "Si6", "centre's_charge": 1.85, "centre's_neighbours": [{"atoms": "Si6–O5", "group": "O(B), which leaves", "length_ang": 1.662, "bond_order": 0.67, "charge": -0.9, "hydrogen_bonds_accepted": 1}, {"atoms": "Si6–O7", "group": "OH", "length_ang": 1.792, "bond_order": 0.53, "charge": -0.92, "hydrogen_bonds_accepted": 1, "angle_from_the_leaving_atom": 93}, {"atoms": "Si6–O8", "group": "OH", "length_ang": 1.699, "bond_order": 0.67, "charge": -0.93, "hydrogen_bonds_accepted": 0, "angle_from_the_leaving_atom": 122}, {"atoms": "Si6–O9", "group": "OH", "length_ang": 1.7, "bond_order": 0.68, "charge": -0.93, "hydrogen_bonds_accepted": 0, "angle_from_the_leaving_atom": 115}, {"atoms": "Si6–O13", "group": "OH", "length_ang": 1.807, "bond_order": 0.51, "charge": -0.89, "hydrogen_bonds_accepted": 2, "angle_from_the_leaving_atom": 91}]}, {"point": "saddle 2", "what": "Between the two ends of its descents, Si6–O5 breaks and H25 moves from O13 to O5.", "unstable_mode_per_cm": "651i", "that_mode_mostly_changes": ["O13–H25", "O5–H25"], "free_energy_at_25_C_kJ_per_mol": {"ωB97M-V": 53.5, "PBE0-D3(BJ)": 54.1, "r²SCAN-D4": 44.9, "LC-ωPBE-D3(BJ)": 57.2, "ωB97M-V in C-PCM": 50.1}, "energy_without_thermal_terms_by_ωB97M-V_kJ_per_mol": -22.4, "centre": "Si6", "centre's_charge": 1.85, "centre's_neighbours": [{"atoms": "Si6–O5", "group": "OH(B), which leaves", "length_ang": 1.904, "bond_order": 0.43, "charge": -0.81, "hydrogen_bonds_accepted": 0}, {"atoms": "Si6–O7", "group": "OH", "length_ang": 1.75, "bond_order": 0.58, "charge": -0.97, "hydrogen_bonds_accepted": 0, "angle_from_the_leaving_atom": 176}, {"atoms": "Si6–O8", "group": "OH", "length_ang": 1.687, "bond_order": 0.68, "charge": -0.96, "hydrogen_bonds_accepted": 0, "angle_from_the_leaving_atom": 89}, {"atoms": "Si6–O9", "group": "OH", "length_ang": 1.681, "bond_order": 0.7, "charge": -0.96, "hydrogen_bonds_accepted": 0, "angle_from_the_leaving_atom": 88}, {"atoms": "Si6–O10", "group": "OH", "length_ang": 1.687, "bond_order": 0.68, "charge": -0.96, "hydrogen_bonds_accepted": 0, "angle_from_the_leaving_atom": 90}], "other_changing_bonds": [{"atoms": "O5–H25", "length_ang": 1.16, "bond_order": 0.46}, {"atoms": "O13–H25", "length_ang": 1.262, "bond_order": 0.38}]}, {"point": "the products' complex", "molecules": "BH₄O₄⁻ + SiH₃O₄⁻ + 3 H₂O", "free_energy_at_25_C_kJ_per_mol": {"ωB97M-V": 7.7, "PBE0-D3(BJ)": 6.4, "r²SCAN-D4": 0.2, "LC-ωPBE-D3(BJ)": 15.0, "ωB97M-V in C-PCM": 5.9}, "energy_without_thermal_terms_by_ωB97M-V_kJ_per_mol": -76.9, "centre": "Si6", "centre's_charge": 1.86, "centre's_neighbours": [{"atoms": "Si6–O5", "group": "OH(B), which leaves", "length_ang": 3.482, "bond_order": 0, "charge": -0.82, "hydrogen_bonds_accepted": 1}, {"atoms": "Si6–O7", "group": "OH", "length_ang": 1.658, "bond_order": 0.71, "charge": -0.93, "hydrogen_bonds_accepted": 0}, {"atoms": "Si6–O8", "group": "O", "length_ang": 1.586, "bond_order": 0.96, "charge": -1.11, "hydrogen_bonds_accepted": 2}, {"atoms": "Si6–O9", "group": "OH", "length_ang": 1.659, "bond_order": 0.71, "charge": -0.96, "hydrogen_bonds_accepted": 0}, {"atoms": "Si6–O10", "group": "OH", "length_ang": 1.67, "bond_order": 0.68, "charge": -0.94, "hydrogen_bonds_accepted": 1}]}], "barrier": {"at_25_C_kJ_per_mol": {"ωB97M-V": 59.9, "PBE0-D3(BJ)": 69.3, "r²SCAN-D4": 63.9, "LC-ωPBE-D3(BJ)": 69.6, "ωB97M-V in C-PCM": 58.4}, "range_over_the_methods_kJ_per_mol": 11.2, "that_range_as_percent_of_ωB97M-V's_barrier": 19, "by_ωB97M-V_it_runs": "from the reactants' complex to saddle 1", "its_parts_by_ωB97M-V_kJ_per_mol": {"energy_in_a_vacuum": 50.1, "the_continuum": -3.2, "zero_point_energy": 3.9, "thermal_enthalpy": -6.0, "minus_T_times_entropy": 15.1}, "the_same_rise_by_the_structures'_B3LYP-D4_kJ_per_mol": 80.2}, "rates": [{"celsius": 25, "barrier_by_ωB97M-V_kJ_per_mol": 59.9, "log10_of_the_rate_per_second_with_1_mol_per_L_of_etchant": {"ωB97M-V": 2.3, "PBE0-D3(BJ)": 0.7, "r²SCAN-D4": 1.6, "LC-ωPBE-D3(BJ)": 0.6, "ωB97M-V in C-PCM": 2.6}, "log10_of_the_dilute_rate_constant_from_the_separate_reactants_by_ωB97M-V_L_per_mol_s": 2.8}, {"celsius": 80, "barrier_by_ωB97M-V_kJ_per_mol": 69.8, "log10_of_the_rate_per_second_with_1_mol_per_L_of_etchant": {"ωB97M-V": 2.5, "PBE0-D3(BJ)": 1.3, "r²SCAN-D4": 2.9, "LC-ωPBE-D3(BJ)": 0.7, "ωB97M-V in C-PCM": 2.8}}], "another_path": {"mechanism": "associative: the centre takes a new group, and the bond breaks afterwards", "points": ["the reactants' complex", "saddle 1", "intermediate 1", {"point": "saddle 3", "what": "Between the two ends of its descents, H25 moves from O13 to O5.", "unstable_mode_per_cm": "433i", "that_mode_mostly_changes": ["O13–H25", "O5–H25"], "free_energy_at_25_C_kJ_per_mol": {"ωB97M-V": 59.0, "PBE0-D3(BJ)": 60.0, "r²SCAN-D4": 49.6, "LC-ωPBE-D3(BJ)": 64.2, "ωB97M-V in C-PCM": 52.4}, "energy_without_thermal_terms_by_ωB97M-V_kJ_per_mol": -23.9, "note": "By ωB97M-V, with the thermal terms, it lies under a neighbouring minimum, and so is no barrier from that side.", "centre": "Si6", "centre's_charge": 1.86, "centre's_neighbours": [{"atoms": "Si6–O5", "group": "OH(B), which leaves", "length_ang": 1.875, "bond_order": 0.44, "charge": -0.8, "hydrogen_bonds_accepted": 0}, {"atoms": "Si6–O7", "group": "OH", "length_ang": 1.755, "bond_order": 0.58, "charge": -0.97, "hydrogen_bonds_accepted": 0, "angle_from_the_leaving_atom": 175}, {"atoms": "Si6–O8", "group": "OH", "length_ang": 1.701, "bond_order": 0.64, "charge": -0.91, "hydrogen_bonds_accepted": 1, "angle_from_the_leaving_atom": 86}, {"atoms": "Si6–O9", "group": "OH", "length_ang": 1.677, "bond_order": 0.71, "charge": -0.96, "hydrogen_bonds_accepted": 0, "angle_from_the_leaving_atom": 89}, {"atoms": "Si6–O10", "group": "OH", "length_ang": 1.68, "bond_order": 0.7, "charge": -0.95, "hydrogen_bonds_accepted": 0, "angle_from_the_leaving_atom": 91}], "other_changing_bonds": [{"atoms": "O5–H25", "length_ang": 1.126, "bond_order": 0.5}, {"atoms": "O13–H25", "length_ang": 1.318, "bond_order": 0.34}]}, {"point": "intermediate 2", "what": "an adduct", "molecules": "BSiH₈O₈⁻ + OH⁻ + 2 H₂O", "free_energy_at_25_C_kJ_per_mol": {"ωB97M-V": 60.4, "PBE0-D3(BJ)": 64.1, "r²SCAN-D4": 54.0, "LC-ωPBE-D3(BJ)": 66.6, "ωB97M-V in C-PCM": 54.7}, "energy_without_thermal_terms_by_ωB97M-V_kJ_per_mol": -27.1, "centre": "Si6", "centre's_charge": 1.86, "centre's_neighbours": [{"atoms": "Si6–O5", "group": "OH(B), which leaves", "length_ang": 1.903, "bond_order": 0.41, "charge": -0.77, "hydrogen_bonds_accepted": 0}, {"atoms": "Si6–O7", "group": "OH", "length_ang": 1.669, "bond_order": 0.73, "charge": -0.96, "hydrogen_bonds_accepted": 0, "angle_from_the_leaving_atom": 88}, {"atoms": "Si6–O8", "group": "OH", "length_ang": 1.741, "bond_order": 0.6, "charge": -0.97, "hydrogen_bonds_accepted": 0, "angle_from_the_leaving_atom": 175}, {"atoms": "Si6–O9", "group": "OH", "length_ang": 1.703, "bond_order": 0.62, "charge": -0.88, "hydrogen_bonds_accepted": 2, "angle_from_the_leaving_atom": 85}, {"atoms": "Si6–O10", "group": "OH", "length_ang": 1.675, "bond_order": 0.71, "charge": -0.95, "hydrogen_bonds_accepted": 0, "angle_from_the_leaving_atom": 89}]}, {"point": "saddle 4", "what": "Between the two ends of its descents, Si6–O5 breaks and H19 moves from O9 to O13.", "unstable_mode_per_cm": "144i", "that_mode_mostly_changes": ["O5–Si6"], "free_energy_at_25_C_kJ_per_mol": {"ωB97M-V": 64.4, "PBE0-D3(BJ)": 68.5, "r²SCAN-D4": 58.8, "LC-ωPBE-D3(BJ)": 73.3, "ωB97M-V in C-PCM": 58.8}, "energy_without_thermal_terms_by_ωB97M-V_kJ_per_mol": -20.8, "centre": "Si6", "centre's_charge": 1.88, "centre's_neighbours": [{"atoms": "Si6–O5", "group": "OH(B), which leaves", "length_ang": 2.207, "bond_order": 0.25, "charge": -0.79, "hydrogen_bonds_accepted": 0}, {"atoms": "Si6–O7", "group": "OH", "length_ang": 1.706, "bond_order": 0.64, "charge": -0.95, "hydrogen_bonds_accepted": 0, "angle_from_the_leaving_atom": 173}, {"atoms": "Si6–O8", "group": "OH", "length_ang": 1.678, "bond_order": 0.67, "charge": -0.91, "hydrogen_bonds_accepted": 1, "angle_from_the_leaving_atom": 79}, {"atoms": "Si6–O9", "group": "OH", "length_ang": 1.647, "bond_order": 0.76, "charge": -0.97, "hydrogen_bonds_accepted": 0, "angle_from_the_leaving_atom": 84}, {"atoms": "Si6–O10", "group": "OH", "length_ang": 1.655, "bond_order": 0.73, "charge": -0.95, "hydrogen_bonds_accepted": 0, "angle_from_the_leaving_atom": 86}]}, "the products' complex"], "barrier_at_25_C_kJ_per_mol": {"ωB97M-V": 67.0, "PBE0-D3(BJ)": 72.0, "r²SCAN-D4": 67.5, "LC-ωPBE-D3(BJ)": 73.3, "ωB97M-V in C-PCM": 61.8}}, "net_reaction": {"about": "That bond's reaction with the neutral reagent, between separate molecules in the continuum with no explicit water, each at 1 mol/L but for water, which is pure. Against eight measured equilibria, ωB97M-V's net reactions are 28 kJ/mol (109%) too favourable for the four in which HF replaces a borate's OH, and 6 (47%) off on average for the rest.", "smiles": "O + O[B-](O)(O)O[Si](O)(O)O >> O[B-](O)(O)O + O[Si](O)(O)O", "free_energy_at_25_C_kJ_per_mol": {"ωB97M-V": 11.2, "PBE0-D3(BJ)": 10.7, "r²SCAN-D4": 12.0, "LC-ωPBE-D3(BJ)": 10.7, "CCSD(T)": 11.0, "ωB97M-V in C-PCM": 19.7}, "energy_without_thermal_terms_by_ωB97M-V_kJ_per_mol": 32.0}, "starts_in_the_search": 9337, "doubts": ["With a charge of -2, the continuum's errors are likely to be much larger than usual."], "series": ["Si(OH)₃ bound to a glass's dopant through O, in which what changes is the group that leaves", "Si(OH)₃–OB(OH)₃⁻ with each etchant"], "structures_ang": {"the separate cluster": ["O 0.660 1.248 1.490", "B -0.306 0.171 1.247", "O -1.545 0.783 0.691", "O -0.539 -0.553 2.501", "O 0.184 -0.794 0.209", "Si 0.475 -0.448 -1.340", "O -0.612 0.690 -1.827", "O 0.408 -1.780 -2.300", "O 2.016 0.052 -1.638", "H 1.458 0.896 1.908", "H -1.823 1.538 1.226", "H -1.114 -1.315 2.348", "H -1.157 0.959 -1.045", "H -0.431 -2.262 -2.340", "H 2.328 0.815 -1.130"], "the reactants' complex": ["O -0.616 -0.999 2.351", "B -1.159 -1.240 0.981", "O -0.242 -2.087 0.187", "O -2.419 -2.006 1.021", "O -1.393 0.091 0.393", "Si -0.596 1.093 -0.611", "O 0.953 1.269 -0.241", "O -1.383 2.566 -0.597", "O -0.852 0.619 -2.180", "O 2.320 3.257 -1.279", "O 1.157 1.107 2.466", "O -0.981 -2.129 -2.361", "O 2.341 -0.940 -0.068", "H -0.412 -1.840 2.782", "H 0.675 -1.741 0.184", "H -3.107 -1.477 1.447", "H 1.854 -0.058 -0.148", "H -1.123 3.168 0.115", "H -0.932 -0.354 -2.323", "H 2.252 3.155 -2.239", "H 1.147 1.265 1.485", "H 1.784 2.491 -0.902", "H -1.896 -2.446 -2.398", "H -0.722 -2.194 -1.394", "H 2.791 -0.898 0.788", "H 0.556 0.328 2.541"], "saddle 1": ["O 0.092 0.049 -2.235", "B -1.063 0.477 -1.401", "O -1.086 1.962 -1.409", "O -2.350 -0.012 -1.930", "O -0.819 -0.019 -0.037", "Si -0.747 -1.509 0.593", "O -2.160 -2.175 -0.083", "O -1.170 -1.635 2.198", "O 0.314 -2.639 -0.023", "O 1.214 2.821 -0.182", "O 0.821 1.748 2.463", "O 2.339 0.285 -0.642", "O 1.207 -0.703 1.539", "H 0.029 0.424 -3.124", "H -1.889 2.284 -0.976", "H -2.525 -0.881 -1.529", "H -2.234 -3.138 -0.050", "H -0.461 -1.270 2.751", "H 1.225 -2.431 0.233", "H 0.352 2.590 -0.612", "H 0.909 2.246 1.623", "H 1.751 2.009 -0.336", "H 1.602 0.171 -1.289", "H 1.971 -0.120 0.204", "H 1.710 -1.328 2.082", "H 0.968 0.796 2.173"], "intermediate 1": ["O 0.643 -0.871 2.338", "B -0.127 -1.101 1.070", "O 0.424 -2.290 0.422", "O -1.569 -1.304 1.384", "O -0.058 0.105 0.229", "Si 0.380 0.432 -1.340", "O -1.086 1.415 -1.649", "O -0.088 -0.556 -2.640", "O 1.329 1.826 -1.559", "O -1.108 2.165 1.600", "O 3.107 -0.217 1.238", "O -3.122 -0.129 -0.579", "O 1.856 -0.597 -1.176", "H 0.284 -0.101 2.803", "H 1.103 -1.978 -0.208", "H -1.711 -2.147 1.836", "H -1.121 2.208 -1.096", "H -0.903 -0.241 -3.056", "H 2.267 1.642 -1.407", "H -0.733 1.401 1.083", "H 2.288 -0.423 1.749", "H -2.067 2.052 1.532", "H -2.431 0.450 -0.986", "H -2.626 -0.608 0.126", "H 2.276 -0.814 -2.020", "H 2.792 -0.319 0.308"], "saddle 2": ["O -0.895 -2.130 -1.466", "B -1.020 -0.945 -0.591", "O -1.512 -1.385 0.737", "O -1.987 0.046 -1.111", "O 0.329 -0.347 -0.511", "Si 1.919 -1.151 0.160", "O 3.443 -1.784 0.740", "O 1.787 -2.346 -1.022", "O 2.694 0.317 -0.106", "O 1.124 -1.480 1.611", "O -0.607 3.249 1.303", "O -2.958 1.839 0.736", "O 0.640 2.042 -0.659", "H -1.629 -2.745 -1.335", "H -1.927 -0.646 1.204", "H -1.675 0.435 -1.940", "H 3.375 -2.721 0.964", "H 0.871 -2.395 -1.372", "H 2.112 1.058 -0.384", "H 0.150 -1.411 1.508", "H -0.168 2.939 2.109", "H -0.103 2.810 0.543", "H -2.617 1.224 0.043", "H -2.166 2.357 1.002", "H 0.381 0.807 -0.613", "H 0.440 2.362 -1.550"], "the products' complex": ["O -0.414 0.874 1.944", "B 1.077 0.809 1.828", "O 1.517 2.086 1.198", "O 1.608 0.643 3.188", "O 1.530 -0.307 0.991", "Si -0.342 1.106 -1.583", "O -1.115 1.294 -3.037", "O 0.766 -0.026 -1.662", "O 0.281 2.587 -1.170", "O -1.546 0.754 -0.480", "O -2.024 -2.020 -0.463", "O 0.050 -2.449 -2.252", "O -0.089 -2.460 1.585", "H -0.738 0.089 2.411", "H 1.318 2.826 1.788", "H 2.559 0.470 3.153", "H -1.857 1.917 -3.066", "H 1.297 -0.197 0.035", "H 0.784 2.526 -0.314", "H -1.210 0.809 0.460", "H -1.958 -1.038 -0.464", "H -1.377 -2.287 -1.159", "H 0.346 -1.493 -2.058", "H -0.182 -2.457 -3.192", "H 0.524 -1.707 1.392", "H -0.807 -2.348 0.924"], "saddle 3": ["O -1.516 -1.065 0.830", "B -1.020 -0.846 -0.566", "O -2.023 -0.015 -1.257", "O -0.829 -2.108 -1.278", "O 0.281 -0.129 -0.431", "Si 1.877 -0.800 0.288", "O 3.404 -1.476 0.830", "O 1.927 -1.813 -1.078", "O 2.505 0.755 0.278", "O 1.057 -1.354 1.646", "O -2.034 1.262 2.216", "O -2.141 2.570 -0.277", "O 0.474 2.287 -0.662", "H -2.180 -1.768 0.861", "H -1.825 0.027 -2.203", "H 0.129 -2.284 -1.335", "H 3.744 -1.049 1.627", "H 2.669 -2.432 -1.038", "H 1.881 1.462 -0.019", "H 0.082 -1.260 1.563", "H -1.860 0.388 1.792", "H -2.108 1.858 1.437", "H -2.301 1.670 -0.649", "H -1.149 2.628 -0.402", "H 0.281 0.986 -0.590", "H 0.675 2.505 -1.584"], "intermediate 2": ["O -1.868 0.407 -1.923", "B -0.434 0.146 -1.617", "O 0.422 1.278 -1.940", "O 0.062 -1.022 -2.362", "O -0.396 -0.123 -0.137", "Si -0.738 1.074 1.303", "O -0.697 -0.234 2.339", "O -0.917 2.230 2.592", "O 0.703 1.832 0.805", "O -2.167 1.526 0.554", "O 2.940 0.135 0.494", "O -0.033 -2.380 0.905", "O 2.018 -2.210 -0.762", "H -1.954 0.946 -2.721", "H 0.669 1.728 -1.113", "H -0.613 -1.715 -2.398", "H -0.513 -1.122 1.924", "H -1.683 2.064 3.156", "H 0.906 2.622 1.327", "H -2.268 1.137 -0.345", "H 2.619 -0.681 0.045", "H 2.146 0.703 0.587", "H 1.303 -2.404 -0.083", "H -0.716 -3.028 0.680", "H -0.270 -1.112 0.163", "H 1.479 -1.795 -1.473"], "saddle 4": ["O -2.380 0.047 -0.988", "B -1.382 -0.721 -0.208", "O -1.658 -2.157 -0.266", "O -1.459 -0.259 1.200", "O -0.005 -0.501 -0.743", "Si 1.749 -1.517 0.131", "O 3.077 -2.448 0.659", "O 1.108 -2.744 -0.818", "O 2.584 -0.261 -0.528", "O 1.024 -1.258 1.596", "O -0.563 2.471 1.166", "O -2.850 2.680 -0.390", "O 1.123 1.892 -0.670", "H -2.326 -0.186 -1.926", "H -0.830 -2.629 -0.463", "H -1.252 0.695 1.260", "H 3.734 -1.955 1.168", "H 1.597 -3.575 -0.718", "H 2.086 0.611 -0.655", "H 0.118 -0.859 1.569", "H 0.147 2.306 0.437", "H -0.121 2.946 1.884", "H -2.736 1.737 -0.665", "H -2.094 2.803 0.223", "H 0.244 0.465 -0.776", "H 1.065 2.419 -1.479"]}, "run_times": ["search by a learned potential (OrbMol-v2) plus a model of solvation (26 atoms): 910 s on 32 vCPUs (AMD EPYC).", "convergence of saddles, with the descents to their ends, by B3LYP-D4 in C-PCM water, in PySCF, 4 runs (26 atoms): 567 to 810 s each on 8 vCPUs (AMD EPYC).", "relaxation of the lowest candidates by B3LYP-D4 in C-PCM water, in PySCF, 4 runs (26 atoms): 355 to 452 s each on 8 vCPUs (AMD EPYC, Intel Xeon).", "vibrations by B3LYP-D4 in C-PCM water, in PySCF, 9 runs (15 to 26 atoms): 179 to 1,140 s each on 16 vCPUs (AMD EPYC, Intel Xeon).", "search by a learned potential (OrbMol-v2) plus a model of solvation, 2 runs (11 to 15 atoms): 170 to 298 s each on 16 vCPUs (AMD EPYC).", "relaxation of the lowest candidates by B3LYP-D4 in C-PCM water, in PySCF, 5 runs (3 to 15 atoms): 17 to 198 s each on 4 vCPUs (AMD EPYC, Intel Xeon).", "vibrations by B3LYP-D4 in C-PCM water, in PySCF, 4 runs (3 to 11 atoms): 7 to 102 s each on 4 vCPUs (AMD EPYC).", "search by a learned potential (OrbMol-v2) plus a model of solvation, 3 runs (3 to 9 atoms): 10 to 208 s each on 4 vCPUs (AMD EPYC).", "def2-TZVPD single points in PySCF, in four functionals in SMD water, and in ωB97M-V also in C-PCM and a vacuum, 13 runs (3 to 26 atoms): 18 to 1,217 s each on 4 vCPUs (AMD EPYC, Intel Xeon)."]}